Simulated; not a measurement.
{"formula": "BaTaVO6", "space_group": "P3", "property": "Raman spectrum", "method": {"name": "harmonic modes at Γ, from force constants, Born charges and Raman tensors by perturbation theory in r²SCAN, with Placzek's formula for a powder's areas at 532 nm and 300 K, off resonance", "program": "The DFT code, with our own scripts for the modes, their symmetries and their areas", "known_error": "In our tests on 40 insulators, half of 110 measured Raman lines were met within 1.4%, and nine in ten within 7%; the line of largest area was the one that is measured strongest in 8 of 10 crystals (whose spectra we took from memory), and no efficiency was set against a measured one."}, "notes": ["Strongest means of largest area. Widths aren't calculated, and a narrow line may stand taller.", "Only a few kinds of bond are examined in naming a mode's motion, so it may also stretch others.", "Stability away from Γ wasn't calculated.", "The values leave out spin–orbit coupling.", "The remaining notes are on the crystal's structure and ground state.", "In our tests on thirteen oxides of pentavalent V, the gap in r²SCAN was from 13% narrower than the measured one to 30% wider, and more often wider."], "caution": "Some of these results are doubtful; see the notes after them.", "values": {"lines_allowed_by_symmetry": 16, "strongest_line_cm-1": 744, "strongest_line_percent_of_area": 32, "strongest_line_efficiency_1e-9_per_cm_per_sr": 620, "total_efficiency_1e-9_per_cm_per_sr": 1900, "lines": [{"frequency_cm-1": 85, "symmetry": "E", "area_percent_of_strongest": 4, "kinetic_energy_and_motion": "Ba 69%, Ta 16%"}, {"frequency_cm-1": 106, "symmetry": "A", "area_percent_of_strongest": 7, "kinetic_energy_and_motion": "Ba 61%, O 26%"}, {"frequency_cm-1": 153, "symmetry": "A", "area_percent_of_strongest": 49, "kinetic_energy_and_motion": "Ta 40%, V 35%, O 23%"}, {"frequency_cm-1": 186, "symmetry": "E", "area_percent_of_strongest": 31, "kinetic_energy_and_motion": "O 79%"}, {"frequency_cm-1": 218, "symmetry": "A", "area_percent_of_strongest": 3, "kinetic_energy_and_motion": "O 95%"}, {"frequency_cm-1": 231, "symmetry": "E", "area_percent_of_strongest": 11, "kinetic_energy_and_motion": "O 76%, Ta 19%"}, {"frequency_cm-1": 254, "symmetry": "A", "area_percent_of_strongest": 5, "kinetic_energy_and_motion": "O 75%, V 19%"}, {"frequency_cm-1": 295, "symmetry": "E", "area_percent_of_strongest": 11, "kinetic_energy_and_motion": "O 60%, V 28%"}, {"frequency_cm-1": 382, "symmetry": "E", "area_percent_of_strongest": 5, "kinetic_energy_and_motion": "O 90%"}, {"frequency_cm-1": 485, "symmetry": "A", "area_percent_of_strongest": 11, "kinetic_energy_and_motion": "O 89%; stretches V–O"}, {"frequency_cm-1": 531, "symmetry": "E", "area_percent_of_strongest": 38, "kinetic_energy_and_motion": "O 94%"}, {"frequency_cm-1": 557, "symmetry": "A", "area_percent_of_strongest": 11, "kinetic_energy_and_motion": "O 78%, V 16%"}, {"frequency_cm-1": 590, "symmetry": "E", "area_percent_of_strongest": 7, "kinetic_energy_and_motion": "O 83%, V 15%; stretches V–O"}, {"frequency_cm-1": 691, "symmetry": "E", "area_percent_of_strongest": 18, "kinetic_energy_and_motion": "O 87%"}, {"frequency_cm-1": 744, "symmetry": "A", "area_percent_of_strongest": 100, "kinetic_energy_and_motion": "O 97%; stretches V–O"}, {"frequency_cm-1": 815, "symmetry": "A", "area_percent_of_strongest": "<1", "kinetic_energy_and_motion": "O 97%"}], "optical_modes_by_where_symmetry_allows_them": {"Raman and infrared": "8A + 8E"}, "mean_electronic_permittivity": 4.22}, "structure": {"cell": {"a": 5.196, "c": 5.696}, "sites": [["Ba", "1a", 0, 0, 0], ["Ta", "1b", "1/3", "2/3", 0.4582], ["V", "1c", "2/3", "1/3", 0.5405], ["O", "3d", 0.398, 0.0158, 0.3049], ["O", "3d", 0.4083, 0.3977, 0.6917]], "relaxed_in": "r²SCAN", "starting_structure": "a calculated one from the Alexandria database"}, "ground_state": {"method": "r²SCAN", "program": "dft", "energy_above_hull_meV_per_atom": 78, "magnetic_order": "none"}, "notes_on_the_results": {"notes": ["In the vibration at 744 cm⁻¹, with the largest move of an atom taken as 0.1 Å, the first-order changes of length include +0.01 to +0.11 Å for V–O (1.76 to 2.04 Å long, and changing most at 1.76), +0.01 to +0.05 Å for Ta–O (1.89 to 2.10 Å long, and changing most at 1.89) and −0.07 to −0.06 Å for Ba–O (2.67 to 2.73 Å long, and changing most at 2.73).", "For the three strongest lines, the sites with at least 15% of the kinetic energy are: O2 (68%) and O1 (29%) in the A line at 744 cm⁻¹; Ta (40%) and V (35%) in the A line at 153 cm⁻¹; O2 (70%) and O1 (24%) in the E line at 531 cm⁻¹. An element's sites are numbered in the structure's order.", "With a least direct gap of only 2.93 eV in r²SCAN, the Raman strengths are rough, and in our test a gap of 1.2 eV gave ZnO the wrong strongest line. They grow fast as a gap narrows, so any error in the gap shows in them, and a laser of 2.33 eV that is near the real gap, or above it, gives other strengths, by resonance.", "Polar modes are given at their transverse frequencies, with only the Raman area that is scattered within about 15 cm⁻¹ of those. Their longitudinal and oblique waves scatter at other frequencies, up to 832 cm⁻¹, and are left out of the lines, the total and the shares."]}, "run_times": {"this_property": ["r²SCAN DFPT Γ-point phonons, permittivity and Born charges with their ground state (9 atoms, 135 k-points, further k-points of its own for the field's response): 31 s on 16 vCPUs (Intel Xeon).", "r²SCAN DFPT Raman tensors and χ⁽²⁾ with their ground state (9 atoms, 100 k-points, further k-points of its own for the field's response): 83 s on 16 vCPUs (Intel Xeon).", "Together these used 30 vCPU-minutes."]}}